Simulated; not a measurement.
{"step": "SiO* → O* + Si*", "covered_by": "Si*, 19 in the cell, or 16.9 a nm²", "face": "Mo(110)", "about": "Part of a network of reactions for the thermal atomic layer deposition of Mo on itself. The slab was cut from the crystal at rev-vdW-DF2's lattice (a = 3.149 Å), and is 6.7 Å thick, with its lowest 50% of atoms held. In rev-vdW-DF2's tests of this slab with Cl, CO and an adatom, a finer k-mesh than the energies' moved an energy of adsorption by up to 0.03 eV (1.5%), a wider cell (where the site was the same) by 0.02 eV (0.8%), and more held layers by 0.02 eV (0.9%), where the percentages are of those energies' mean size. ", "method": "Plane-wave PAW DFT in our DFT code. rev-vdW-DF2 made the structures and vibrations, from starts that learned potentials proposed, and r²SCAN+rVV10, optB88-vdW and RPBE are single points on those structures. optB88-vdW is close kin to rev-vdW-DF2, so their agreement shows little. RPBE has no dispersion, so it binds large fragments too weakly, to the slab and to each other. A star marks what is adsorbed. Energies are electronic, with no zero-point energy unless they say so. PET-MAD ran with D3 dispersion. The slab is Mo64, with its lowest 32 atoms held, in a cell of 1.12 nm² by 25 Å, with a dipole correction. Its k-mesh is 2×2 shifted for structures and 3×3 for energies, which are extrapolated from a Gaussian smearing of 0.2 eV. Each energy had a search for lower electronic states. rev-vdW-DF2's also tested for a magnet, and the other methods have spin only where it found one. In a bond or a structure the slab's atoms are marked (s) and the layer's (l), and z is from the slab's highest atom under the layer alone. Atoms count as bonded within 1.22 times the sum of their covalent radii plus 0.1 Å, and hollows of different stacking aren't told apart. Wavenumbers are with the slab held still, so by the reduced mass the stretch of a bond to one of its atoms is too low, by up to about half where that atom is much the lighter. The layer is held still too, so the stretch of a heavy atom's bond to one of its light atoms can be several times too low. The layer serves as the surface. Its atoms stay near their places in the lowest arrangement found in which all touch the slab, and none of the slab's moves by over about 1.8 Å. Each energy is taken against that layer alone. Whatever the equation names is added to the whole layer. Whether such a layer would form, or last at a process's temperature, isn't tested here. Each reactant and product is at its lowest found, in a cell of its own with the whole layer.", "the_layer_alone_in_rev-vdW-DF2": {"copies_by_their_bonds": {"Si to 3 Mo": 14, "no bond to the slab": 2, "Si to 4 Mo": 2, "Si to 1 Mo": 1}, "contacts_of_bonding_length_between_copies": {"Si–Si": 34}}, "search": "The learned potential PET-MAD began 18 scans and 40 guesses with the bonds half made, and refined the lowest. DFT tried 2 of its lowest paths, and a lower one may exist. Moves between sites are taken to be faster than the step.", "known_errors": ["Against 15 barriers of small molecules on Ru, Rh, Ir and NiAl, derived from measurements (three are those of functionals that match molecular beams, one of them RPBE), the mean absolute error was 0.41 eV (46% of the mean size) in rev-vdW-DF2, 0.50 (55%) in r²SCAN+rVV10, 0.35 (39%) in optB88-vdW and 0.16 (18%) in RPBE. On average rev-vdW-DF2 put the 7 from the gas 0.56 eV (77%) too low, the 5 splittings on the surface 0.29 eV (31%) too low and the 3 recombinations 0.28 eV (22%) too high. In rev-vdW-DF2, 29 differences between them of over 0.2 eV (0.87 on average) were 58% off, and 86% had the right sign. So rev-vdW-DF2 missed our pass mark (0.2 eV and 25%, with differences under 50% off and 85% right in sign). RPBE met it. Trends between faces are barely tested. No measured case had a halogen, a precursor or a large ligand, or was on Mo or a silicide.", "No measured case had B, Si, P, a bare cluster or a C–C scission, and the error in an energy of formation grows with each atom.", "That check is of clean faces. Among spectators only two values were checked, water's binding among O on Ru and CO's barrier to burning among O on Rh (with 0.44 of a layer, against the measured 0.5), and the mean absolute error was 0.18 eV (20% of the mean size) in rev-vdW-DF2, 0.33 (37%) in r²SCAN+rVV10, 0.18 (21%) in optB88-vdW and 0.27 (30%) in RPBE. These are too few for a pass.", "A lower arrangement may exist. A fragment that is no step's reactant has seldom had such a start.", "Of 161 random states and tops on covered faces, a search twice as long from another seed found one lower by over 0.1 eV for 29 (18%), by 1.12 eV at most, and only a higher one for 25. It found one for 1 of the 2 that had none.", "In 14 random cases with no spin in the narrower cells, VASP's r²SCAN+rVV10 gave the saddles' heights over their two ends within 0.008 eV of this program's on average (1.0% of their mean size), and 0.04 eV at worst."], "outcome": "The top is a saddle that was converged on DFT's forces, with a negative curvature along its mode. DFT relaxations from its two sides gave the structures before and after it. Those could stop at 0.05 eV/Å, so either may be a shelf and no true minimum.", "top_above_the_reactants_eV": {"covered": {"rev-vdW-DF2": 0.62, "r²SCAN+rVV10": 0.7, "optB88-vdW": 0.6, "RPBE": 0.64, "range": "0.10 eV, 16% of their mean size (0.10 eV without RPBE)"}, "clean": {"rev-vdW-DF2": 0.08, "r²SCAN+rVV10": 0.11, "optB88-vdW": 0.09, "RPBE": 0.13}}, "top_above_the_free_molecule_eV": {"covered": {"rev-vdW-DF2": -1.45, "r²SCAN+rVV10": -1.53, "optB88-vdW": -1.41, "RPBE": -0.81, "range": "0.72 eV, 55% of their mean size (0.12 eV without RPBE)", "signs": "agree"}, "clean": {"rev-vdW-DF2": -3.26, "r²SCAN+rVV10": -3.68, "optB88-vdW": -3.16, "RPBE": -2.57}}, "top_above_the_products_eV": {"covered": {"rev-vdW-DF2": 0.8, "r²SCAN+rVV10": 0.83, "optB88-vdW": 0.78, "RPBE": 0.88, "range": "0.10 eV, 12% of their mean size (0.05 eV without RPBE)"}, "clean": {"rev-vdW-DF2": 1.02, "r²SCAN+rVV10": 1.18, "optB88-vdW": 1.03, "RPBE": 1.08}}, "reaction_energy_eV": {"covered": {"rev-vdW-DF2": -0.18, "r²SCAN+rVV10": -0.13, "optB88-vdW": -0.18, "RPBE": -0.25, "range": "0.12 eV, 65% of their mean size (0.05 eV without RPBE)", "signs": "agree"}, "clean": {"rev-vdW-DF2": -0.95, "r²SCAN+rVV10": -1.07, "optB88-vdW": -0.94, "RPBE": -0.95}}, "rise_of_the_top_from_the_clean_face_eV": {"rev-vdW-DF2": 1.81, "r²SCAN+rVV10": 2.15, "optB88-vdW": 1.75, "RPBE": 1.77, "range": "0.40 eV, 21% of their mean size (0.40 eV without RPBE)", "signs": "agree"}, "rates": {"about": "By transition-state theory, at kT/h over the highest in free energy of the top and the two sides, with no tunnelling, diffusion or count of equivalent paths. Where two fragments meet, a constant is per site, and is to be multiplied by both coverages. The adsorbate's atoms vibrate harmonically on a rigid slab, with imaginary modes and those under 50 cm⁻¹ raised to that, which understates the entropy of what is loosely bound. They leave out the layer's own vibrations and the entropy of its arrangements.", "°C": [200, 300, 400], "forward": {"rev-vdW-DF2_zero_point_change_to_the_top_eV": -0.02, "rev-vdW-DF2_prefactor_over_the_top_at_300_°C_per_s": "4.7e+12", "log10_rate_constant_per_s": {"rev-vdW-DF2": [6.3, 7.4, 8.2], "r²SCAN+rVV10": [5.4, 6.7, 7.6], "optB88-vdW": [6.5, 7.6, 8.4], "RPBE": [6.1, 7.3, 8.1], "range": [1.1, 0.9, 0.8], "range_without_RPBE": [1.1, 0.9, 0.8]}}, "backward": {"rev-vdW-DF2_zero_point_change_to_the_top_eV": -0.02, "rev-vdW-DF2_prefactor_over_the_top_at_300_°C_per_s": "6.0e+12", "log10_rate_constant_per_s": {"rev-vdW-DF2": [4.5, 6.0, 7.0], "r²SCAN+rVV10": [4.2, 5.7, 6.8], "optB88-vdW": [4.6, 6.1, 7.1], "RPBE": [3.6, 5.2, 6.4], "range": [1.0, 0.9, 0.7], "range_without_RPBE": [0.4, 0.4, 0.3]}}, "from_the_gas": {"about": "Of an ideal gas that is trapped at every collision, and then either leaves or takes this step, on 15 sites a nm².", "collisions_per_site_and_s_at_10_Pa": [12000.0, 11000.0, 10000.0], "log10_chance_per_collision": {"rev-vdW-DF2": [0.0, 0.0, 0.0], "r²SCAN+rVV10": [0.0, 0.0, 0.0], "optB88-vdW": [0.0, 0.0, 0.0], "RPBE": [0.0, 0.0, 0.0], "range": [0.0, 0.0, 0.0], "range_without_RPBE": [0.0, 0.0, 0.0]}}}, "in_rev-vdW-DF2": {"apart": {"SiO*": "O to 1 Si; Si to 2 Si", "O*": "O to 2 Si", "Si*": "Si to 3 Si"}, "along_the_path": {"before": {"eV_against_the_top_on_the_structures_mesh": -0.16, "parting_O1–Si2_Å": 1.88, "bonded": "O to 2 Si; Si to 3 Si"}, "top": {"eV_against_the_top_on_the_structures_mesh": 0.0, "parting_O1–Si2_Å": 2.32, "bonded": "O to 2 Si; Si to 2 Si"}, "after": {"eV_against_the_top_on_the_structures_mesh": -0.38, "parting_O1–Si2_Å": 3.46, "bonded": "O to 2 Si; Si to 3 Si"}}, "at_the_top": {"bonds_to_the_slab_Å": {"O1–Si(l)": [1.71, 1.77], "Si2–Si(l)": [2.4, 2.46]}, "bader_charge_e": -1.16, "bader_charges_e": {"O1": -1.61, "Si2": 0.46}, "work_function_eV": {"the_layer_alone": 4.85, "with_it": 4.93}, "wavenumbers_cm-1": "141i 196 206 304 403 560", "structure_Å": "O1 0.00 0.00 3.30; Si2 2.05 1.02 3.70; Si(l) 0.17 -0.58 1.70; Si(l) -1.44 0.96 3.68; Si(l) 2.78 -0.35 1.81; Si(l) 1.61 2.26 1.70"}}, "notes": ["The equation's Si* is a further atom on the whole layer, which is often bound more weakly than the layer's own, and its coverage isn't the layer's."], "notes_on_the_results": {"doubts": ["O* moves an atom of the slab or the layer by 1.43 Å, so it doesn't simply lie on the face as that was cut."]}, "run_times": ["a search for a fragment's layers with the learned potential PET-MAD (89 atoms): 1,412 s on 16 vCPUs (AMD EPYC).", "anneals by molecular dynamics, and relaxations with a learned potential, and not DFT (83 atoms): 107 s on one shared H100.", "relaxations with a learned potential, and not DFT (83 atoms): 2 s on one shared H100.", "rev-vdW-DF2 relaxation of a slab in our DFT code, 5 runs (83 atoms): 49 to 274 s each on 16 vCPUs (AMD EPYC, Intel Xeon).", "rev-vdW-DF2 single point on a slab in our DFT code, with a search for lower electronic states, 4 runs (83 to 85 atoms): 28 to 1,250 s each on 16 vCPUs (AMD EPYC, Intel Xeon).", "a search for a fragment's poses with the learned potential PET-MAD (85 atoms): 211 s on 16 vCPUs (Intel Xeon).", "a search for a step's saddles with the learned potential PET-MAD (85 atoms): 405 s on 16 vCPUs (AMD EPYC).", "rev-vdW-DF2 search for a saddle and its ends in our DFT code, with the learned potential PET-MAD choosing the steps (85 atoms): 1,008 s on 16 vCPUs (AMD EPYC).", "r²SCAN+rVV10 single point on a slab in our DFT code, with a search for lower electronic states, 2 runs (83 to 85 atoms): 182 to 197 s each on 16 vCPUs (AMD EPYC).", "optB88-vdW single point on a slab in our DFT code, with a search for lower electronic states, 2 runs (83 to 85 atoms): 62 to 69 s each on 16 vCPUs (AMD EPYC, Intel Xeon).", "RPBE single point on a slab in our DFT code, with a search for lower electronic states, 2 runs (83 to 85 atoms): 50 to 54 s each on 16 vCPUs (AMD EPYC, Intel Xeon).", "rev-vdW-DF2 force constants of an adsorbate by finite differences in our DFT code (85 atoms): 172 s on 16 vCPUs (AMD EPYC)."]}